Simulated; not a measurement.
{"formula": "TaRh2", "space_group": "Pnma", "property": "optical response and colour of a metal", "method": {"name": "r²SCAN", "program": "dft", "known_error": "In our tests on 21 metals, its reflectance near 633 nm missed the measured one by 4 percentage points in the median, but by 19 to 28 in copper, TiN and AuAl₂, and in an earlier test by 38 in VN."}, "notes": ["The spectrum is that of independent particles, without local fields or spin–orbit coupling. The free electrons' damping isn't calculated, but taken as 0.1 eV. The transitions between bands are smeared by 0.1 eV, and their lifetimes, which would smooth peaks and dips, are left out.", "A reflectance is a flat surface's at normal incidence, and the colour is that of its mirror reflection in daylight. They and ε are means over polarisations. The film is free-standing and has that mean ε, and the sunlight is AM1.5G. The sphere is far smaller than the wavelength, and a value for a range is a mean over photon energy. The dip is the lowest clear local minimum from 390 to 750 nm, and its place is only rough.", "The lowest plasmon is taken as the first energy at which ε₁ rises through zero with an ε₂ under 2, or under 5 if that zero is sharp. The strongest peak of energy loss can lie far higher. Over 8 eV ε₁ often grazes zero, so the plasmon can be many eV wide, and another zero could have counted. Its energy hasn't been tested against measurement."], "caution": "The crystal's structure or ground state is in some doubt; see the notes after the results.", "values": {"unscreened_plasma_energy_of_free_electrons_eV": 2.74, "least_unscreened_plasma_energy_over_polarisations_eV": 2.49, "polarisation_of_plasmon_and_onset": "along c", "lowest_plasmon_eV": 11.37, "interband_onset_eV": null, "reflectance_percent": {"450 nm": 52, "550 nm": 51, "633 nm": 52, "650 nm": 52}, "permittivity_at_633_nm": {"ε1": 10, "ε2": 24}, "dip_in_reflectance": {"wavelength_nm": 520, "reflectance_percent": 51}, "interband_ε2": {"0.5 eV": 67, "0.75 eV": 54, "1 eV": 41, "1.25 eV": 39, "1.5 eV": 25, "2 eV": 23, "3 eV": 24, "5 eV": 16}, "colour_CIELAB": {"L*": 77, "a*": 1, "b*": -1, "C*": 1}, "sunlight_absorbed_by_an_opaque_piece_percent": 44, "daylight_through_a_10_nm_film_percent": 19, "width_of_hyperbolic_range_eV": 0.0, "absorption_of_a_small_sphere_in_water_um2_per_um3": {"400 to 700 nm": 8.4, "700 to 1350 nm": 4.1}, "mean_interband_ε2_from_800_to_2500_nm": 44}, "structure": {"cell": {"a": 5.376, "b": 4.199, "c": 8.035}, "sites": [["Ta", "4c", 0.1759, 0.25, 0.1078], ["Rh", "4c", 0.0593, 0.25, 0.7825], ["Rh", "4c", 0.1594, 0.25, 0.4346]], "relaxed_in": "r²SCAN", "starting_structure": "a calculated one from the Materials Project"}, "ground_state": {"method": "r²SCAN", "program": "dft", "energy_above_hull_meV_per_atom": 12, "magnetic_order": "none"}, "notes_on_the_results": {"notes": ["The free electrons' plasma energy is 2.74 eV (2.5 along a, 2.6 along b and 3.1 along c). The plasmon is given for light polarised along c, where the crystal conducts best. That polarisation's ε₁ first rises through zero at 0.47 eV, but with an ε₂ of 69 that is too damped to count as a plasmon. The lowest zero that is sharp, or has little loss, is the plasmon at 11.37 eV.", "For light polarised along c, the ε₂ of the transitions between bands is already over 1 at 0.3 eV, the lowest energy that is looked at, so no onset is given. A clear window, in which it stays under 1 just above the plasmon, is looked for only where the plasmon lies under 5 eV.", "At 633 nm, depending on the polarisation, it reflects 52% along a, 54% along b and 50% along c, a contrast of 4 points.", "The absorption of a small sphere of it in water has no strong, clear peak between 0.5 and 5 eV, but rises to 31 μm² per μm³ by 5 eV. The sphere's plasmon needs ε₁ near −3.5 and a small ε₂.", "From 3.62 eV to 4.07 eV, ε₁ is negative for one polarisation and positive for another, and that is the widest of several such stretches. But to count as hyperbolic it has to be larger in size than ε₂ in both, and no such range is 0.05 eV wide. Within that stretch it comes nearest at 3.93 eV, where ε is −0.48 + 23i along a, −2.9 + 23i along b and 3.4 + 27i along c.", "The remaining notes are on the crystal's structure and ground state.", "The crystal lies 12 meV per atom above another structure of this formula, one from our own calculations in space group I4_1/amd."]}, "run_times": {"this_property": ["r²SCAN single point with independent-particle optics (12 atoms, 336 k-points, 116 empty bands): 93 min on 4 vCPUs (Intel Xeon)."]}}